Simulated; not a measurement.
{"step": "SiH2OCH3* → CH3O* + SiH2*", "face": "TaSi₂(10-12)", "about": "Part of a network of reactions for the thermal atomic layer deposition of TaSi2 on itself. The slab was cut from the crystal at rev-vdW-DF2's lattice (a = 4.800, c = 6.586 Å), and is 7.6 Å thick, with its lowest 52% of atoms held and Si outermost. In rev-vdW-DF2 it had the lowest surface energy of 24 endings of 6 low-index faces that aren't polar, each in its smallest cell, at chemical potentials midway between those of the film's equilibria with its two neighbouring solids. In rev-vdW-DF2's tests of this slab with Cl, CO and an adatom, a finer k-mesh than the energies' moved an energy of adsorption by up to 0.009 eV (0.6%), a wider cell (where the site was the same) by 0.01 eV (0.7%), and more held layers by 0.06 eV (3.8%), where the percentages are of those energies' mean size.", "method": "Plane-wave PAW DFT in our DFT code. rev-vdW-DF2 made the structures and vibrations, from starts that learned potentials proposed, and r²SCAN+rVV10, optB88-vdW and RPBE are single points on those structures. optB88-vdW is close kin to rev-vdW-DF2, so their agreement shows little, and RPBE has no dispersion, so it binds large fragments too weakly. A star marks what is adsorbed. Each fragment is alone in its cell on a clean face, where a film that grows is crowded and rough. Energies are electronic, with no zero-point energy unless they say so. The slab is Ta27Si60, with its lowest 45 atoms held, in a cell of 1.53 nm² by 25 Å, with a dipole correction. Its k-mesh is 2×2 shifted for structures and 3×3 shifted for energies, which are extrapolated from a Gaussian smearing of 0.2 eV. Each energy had a search for lower electronic states. rev-vdW-DF2's also tested for a magnet, and the other methods have spin only where it found one. Wavenumbers are with the slab held still, so by the reduced mass the stretch of a bond to one of its atoms is too low, by up to about half where that atom is much the lighter. Reactants and products are each at their lowest found, and apart, from runs that aren't among those timed here. Atoms count as bonded within 1.22 times the sum of their covalent radii plus 0.1 Å, and hollows of different stacking aren't told apart.", "search": "The learned potential PET-MAD began 18 scans and 40 guesses with the bonds half made, and refined the lowest, which it also tried at 24 other places. Another learned potential climbed from 32 copies of the lowest tops. DFT tried 3 of the lowest paths, and a lower one may exist. Moves between sites and conformers are taken to be faster than the step. One calculator jumped between all these structures, which is the likely cause of any warning on its trajectory's energy.", "known_errors": ["Against 15 barriers of small molecules on Ru, Rh, Ir and NiAl, derived from measurements (three are those of functionals that match molecular beams, one of them RPBE), the mean absolute error was 0.41 eV (46% of the mean size) in rev-vdW-DF2, 0.50 (55%) in r²SCAN+rVV10, 0.35 (39%) in optB88-vdW and 0.16 (18%) in RPBE. On average rev-vdW-DF2 put the 7 from the gas 0.56 eV (77%) too low, the 5 splittings on the surface 0.29 eV (31%) too low and the 3 recombinations 0.28 eV (22%) too high. In rev-vdW-DF2, 29 differences between them of over 0.2 eV (0.87 on average) were 58% off, and 86% had the right sign. So rev-vdW-DF2 missed our pass mark (0.2 eV and 25%, with differences under 50% off and 85% right in sign). RPBE met it. Trends between faces are barely tested. No measured case had a halogen, a precursor or a large ligand, or was on Mo or a silicide.", "A random 162 steps were searched again on PET-MAD alone, about three times as hard and from another seed. In rev-vdW-DF2 its top was over 0.1 eV lower (about 14% of a typical barrier) in 24, and that much higher in 11. Only 10 of the lower ones were converged saddles that lead to the products, and those were at most 0.5 eV lower.", "As a test of the program alone, VASP made r²SCAN+rVV10 single points on the same structures for 1099 steps of smaller fragments without spin. Its barriers differed from our DFT code's by a mean 0.004 eV (0.6% of their mean size), and by at most 0.03."], "outcome": "The top is a saddle that was converged on DFT's forces, with a negative curvature along its mode. DFT relaxations from its two sides gave the structures before and after it. Those could stop at 0.05 eV/Å, so either may be a shelf and no true minimum.", "top_above_the_reactants_eV": {"rev-vdW-DF2": 0.2, "r²SCAN+rVV10": 0.2, "optB88-vdW": 0.27, "RPBE": 0.23, "range": "0.07 eV, 31% of their mean size (0.07 eV without RPBE)"}, "reaction_energy_eV": {"rev-vdW-DF2": -0.18, "r²SCAN+rVV10": -0.26, "optB88-vdW": -0.08, "RPBE": -0.17, "range": "0.18 eV, 104% of their mean size (0.18 eV without RPBE)", "signs": "agree"}, "rates": {"about": "By transition-state theory, at kT/h over the highest in free energy of the top and the two sides, with no tunnelling, diffusion or count of equivalent paths. Where two fragments meet, a constant is per site, and is to be multiplied by both coverages. The adsorbate's atoms vibrate harmonically on a rigid slab, with imaginary modes and those under 50 cm⁻¹ raised to that, which understates the entropy of what is loosely bound.", "°C": [200, 300, 400], "forward": {"rev-vdW-DF2_zero_point_change_to_the_top_eV": -0.03, "rev-vdW-DF2_prefactor_over_the_top_at_300_°C_per_s": "7.5e+12", "log10_rate_constant_per_s": {"rev-vdW-DF2": [11.0, 11.4, 11.6], "r²SCAN+rVV10": [11.1, 11.4, 11.7], "optB88-vdW": [10.3, 10.8, 11.1], "RPBE": [10.7, 11.1, 11.4], "range": [0.8, 0.6, 0.6], "range_without_RPBE": [0.8, 0.6, 0.6]}}, "backward": {"rev-vdW-DF2_zero_point_change_to_the_top_eV": 0.02, "rev-vdW-DF2_prefactor_over_the_top_at_300_°C_per_s": "5.0e+12", "log10_rate_constant_per_s": {"rev-vdW-DF2": [8.5, 9.2, 9.7], "r²SCAN+rVV10": [7.6, 8.5, 9.1], "optB88-vdW": [8.8, 9.5, 10.0], "RPBE": [8.3, 9.0, 9.6], "range": [1.2, 1.0, 0.9], "range_without_RPBE": [1.2, 1.0, 0.9]}}}, "in_rev-vdW-DF2": {"apart": {"SiH2OCH3*": "O to 1 Si; Si to 1 Si and 2 Ta; H to 1 Ta", "CH3O*": "O to 1 Si and 1 Ta", "SiH2*": "Si to 2 Si and 2 Ta; H to 1 Ta"}, "along_the_path": {"before": {"eV_against_the_top_on_the_structures_mesh": -0.08, "parting_O5–Si6_Å": 1.88, "bonded": "O to 1 Si; Si to 2 Si and 2 Ta; H to 1 Ta"}, "top": {"eV_against_the_top_on_the_structures_mesh": 0.0, "parting_O5–Si6_Å": 2.3, "bonded": "O to 1 Si; Si to 1 Si and 2 Ta; H to 1 Ta"}, "after": {"eV_against_the_top_on_the_structures_mesh": -0.12, "parting_O5–Si6_Å": 3.09, "bonded": "O to 1 Si; Si to 1 Si and 2 Ta; H to 1 Ta"}}, "at_the_top": {"bonds_to_the_slab_Å": {"O5–Si(s)": [1.74], "Si6–Si(s)": [2.49], "Si6–Ta(s)": [2.59, 2.64], "H7–Ta(s)": [1.91]}, "own_bonds_Å": {"C1–H2": 1.1, "C1–H3": 1.1, "C1–H4": 1.1, "C1–O5": 1.44, "Si6–H7": 1.63, "Si6–H8": 1.49}, "bader_charge_e": -0.87, "bader_charges_e": {"C1": 0.45, "H2": 0.02, "H3": 0.03, "H4": 0.03, "O5": -1.35, "Si6": 1.15, "H7": -0.59, "H8": -0.6}, "work_function_eV": {"clean": 4.94, "with_it": 4.56}, "d_band_centre_of_the_bonded_atoms_when_clean_eV": 0.59, "largest_move_of_a_slab_atom_Å": 0.17, "wavenumbers_cm-1": "123i 74 106 129 183 211 265 300 449 506 581 700 976 1126 1147 1376 1412 1430 1438 1485 2133 2921 2991 3022", "structure_Å": "C1 0.00 0.00 2.18; H2 -1.00 0.46 2.20; H3 0.21 -0.48 3.15; H4 0.75 0.78 1.98; O5 0.04 -1.02 1.17; Si6 -1.67 -2.47 0.63; H7 -0.26 -3.30 0.65; H8 -1.94 -2.48 2.10; Si(s) 0.78 -0.80 -0.39; Ta(s) -3.09 -2.18 -1.52; Ta(s) -0.06 -3.40 -1.24; Si(s) -2.56 -4.60 -0.31"}}, "doubts": ["Some of these results are doubtful; see the notes after them."], "notes_on_the_results": {"doubts": ["SiH2OCH3* moves an atom of the slab by 1.19 Å, so it doesn't simply lie on the face as that was cut."]}, "run_times": ["a search for a fragment's poses with the learned potential PET-MAD (95 atoms): 864 s on 16 vCPUs (Intel Xeon).", "a search for a step's saddles with the learned potential PET-MAD (95 atoms): 500 s on 16 vCPUs (AMD EPYC).", "rev-vdW-DF2 search for a saddle and its ends in our DFT code, with the learned potential PET-MAD choosing the steps (95 atoms): 904 s on 16 vCPUs (AMD EPYC).", "rev-vdW-DF2 relaxation of a slab in our DFT code (87 atoms): 36 s on 16 vCPUs (AMD EPYC).", "rev-vdW-DF2 single point on a slab in our DFT code, with a search for lower electronic states, 3 runs (87 to 95 atoms): 24 to 353 s each on 16 vCPUs (AMD EPYC).", "r²SCAN+rVV10 single point on a slab in our DFT code, with a search for lower electronic states, 2 runs (87 to 95 atoms): 135 to 341 s each on 16 vCPUs (AMD EPYC, Intel Xeon).", "optB88-vdW single point on a slab in our DFT code, with a search for lower electronic states, 2 runs (87 to 95 atoms): 43 to 372 s each on 16 vCPUs (AMD EPYC, Intel Xeon).", "RPBE single point on a slab in our DFT code, with a search for lower electronic states, 2 runs (87 to 95 atoms): 48 to 62 s each on 16 vCPUs (AMD EPYC).", "searches for saddles and their ends with a learned potential, and not DFT (95 atoms): 23 s on one shared H100.", "rev-vdW-DF2 force constants of an adsorbate by finite differences in our DFT code, 2 runs (95 atoms): 757 to 917 s each on 16 vCPUs (AMD EPYC, Intel Xeon)."]}